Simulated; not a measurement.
{"formula": "Ba3InIr2O9", "space_group": "P6_3/mmc", "property": "magnetic ordering temperature, exchange couplings and magnons", "method": {"name": "r²SCAN linear response, with a classical Monte Carlo", "program": "The DFT code and UppASD 6.0.2"}, "notes": ["These values belong to the calculated collinear order, which may well not be the real one, and another order would have others.", "The spins are turned slightly, with all the electrons free to relax, and the energy is mapped on E = −Σ J e·e over pairs of unit vectors, so a positive J favours parallel spins.", "The Curie–Weiss temperature is much rougher than an ordering temperature, and can have the wrong sign where couplings compete.", "A coupling's neighbours are the number of such pairs that an atom of its first site has, on average.", "The values leave out spin–orbit coupling.", "The remaining notes are on the crystal's structure and ground state.", "Without a U, r²SCAN can turn an insulating oxide or halide with moments into a metal.", "r²SCAN can give a metal moments that are too large, or that the real one lacks, and can choose the wrong order."], "caution": "Some of these results are doubtful; see the notes after them.", "values": {"neel_temperature_K": 22, "mean_field_temperature_K": 37, "curie_weiss_temperature_K": 25, "model_keeps_the_order": true, "magnon_bandwidth_meV": 80, "fastest_magnon_speed_km_per_s": 10.0, "slowest_magnon_speed_km_per_s": 7.9, "mean_spins_with_what_they_induce_μB": {"Ir": 0.39}, "chief_couplings": [{"pair": "Ir–Ir", "distance_Å": 2.48, "neighbours": 1, "spins": "parallel", "J_meV": 5.2}, {"pair": "Ir–Ir", "distance_Å": 5.78, "neighbours": 3, "spins": "opposed", "J_meV": 0.35}, {"pair": "Ir–Ir", "distance_Å": 5.83, "neighbours": 6, "spins": "parallel", "J_meV": 0.42}, {"pair": "Ir–Ir", "distance_Å": 6.33, "neighbours": 6, "spins": "parallel", "J_meV": 0.08}, {"pair": "Ir–Ir", "distance_Å": 7.93, "neighbours": 6, "spins": "opposed", "J_meV": -0.22}, {"pair": "Ir–Ir", "distance_Å": 9.84, "neighbours": 6, "spins": "opposed", "J_meV": -0.09}]}, "structure": {"cell": {"a": 5.827, "c": 14.366}, "sites": [["Ba", "2b", 0, 0, 0.25], ["Ba", "4f", "1/3", "2/3", 0.0876], ["In", "2a", 0, 0, 0], ["Ir", "4f", "1/3", "2/3", 0.6637], ["O", "6h", 0.5088, 0.0176, 0.25], ["O", "12k", 0.1736, 0.3472, 0.5845]], "relaxed_in": "r²SCAN", "starting_structure": "a calculated one from the Materials Project"}, "ground_state": {"method": "r²SCAN", "program": "dft", "energy_above_hull_meV_per_atom": 0, "magnetic_order": "antiferromagnetic", "kind_of_order_is_decided_in_this_method": false}, "notes_on_the_results": {"notes": ["No d or f shell in it has a moment of over 0.25 μB, so the model takes the atoms with the largest moments for its spins. Such moments needn't act as rigid spins, so its temperatures may be far off.", "An oxide or a halide without a gap is often a false metal, whose couplings can be far from the real crystal's.", "In this calculation it is a metal.", "All of one atom's couplings add up to: Ir +9.49 meV. In such a sum each counts as positive where it favours this order. The model fades them out between 12 and 24 Å, and each sum is of the faded ones, though the chief couplings are given whole. In the model, parallel spins lie 1.5 meV per spin above this order, with the structure held.", "In the model this order is stable against every small turn, so no spiral, canting or other order lies lower.", "Moments this small change their size as they turn, which the model leaves out, so the temperatures may be wrong by a factor of two or more.", "The magnons are from linear spin-wave theory without anisotropy. The higher magnons would be broadened by the electrons' spin flips. The model holds these small moments at a fixed size, so its magnons may be far off.", "The response is on a k-mesh of 324 points, with a smearing of 0.1 eV.", "A metal's distant couplings converge slowly. In our test on 142 metals of up to 16 atoms, by the force theorem, a k-mesh 1.5 times as fine, with the couplings faded out by 36 Å, changed the mean-field temperature by a median 1%. It changed those stiffnesses and magnon speeds that we would give as values by a median 3%, and one in ten by over 14%, and it reversed the order's stability against small turns in 9 of the metals.", "The remaining notes are on the crystal's structure and ground state.", "The magnetic order is undecided, since the lowest states are too close to rank with confidence."]}, "run_times": {"this_property": ["r²SCAN single point with exchange couplings (30 atoms, 324 k-points, spin-polarised): 8.1 min on 16 vCPUs (Intel Xeon).", "UppASD, classical Heisenberg Monte Carlo temperature scan with the model's ground state and spin waves (4 spins and 1,048 couplings per cell, supercells of some thousands of spins): 2.9 min on 2 vCPUs (AMD EPYC).", "Together these used 2.3 vCPU-hours."]}}